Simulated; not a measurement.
{"material": "amorphous Ge₂₄Sb₁₉Se₄₄S₁₃", "nominal_atomic_percent": {"Ge": 24.0, "S": 13.0, "Sb": 19.0, "Se": 44.0}, "how_its_cells_were_made": "A learned potential (a NEP) cooled 6 melts of about 100 atoms (starting temperature 1200 K) at 0.7 K/ps, under 0.3 GPa, and another, PET-MAD, annealed them. VASP, in r²SCAN+rVV10 without spin, then relaxed each glass's atoms and volume at 0 K. The melts were cooled under a load, which was chosen to bring six trial glasses near their measured densities. So fast a quench leaves more disorder than a real glass has, and the composition may really crystallise or unmix.", "cells": 6, "density": {"method": "The volume that VASP's r²SCAN+rVV10 gave after the learned potential's quench.", "known_error": "It was about 4% under the measured density in 32 chalcogenide glasses and films.", "g_per_cm3": 4.57}, "thermal_conductivity": {"method": "Calculated by the harmonic theory of Allen and Feldman, in r²SCAN+rVV10 without spin, by our plane-wave PAW DFT code. That relaxed each cell's atoms again at its volume, to 0.003 eV/Å, and found its force constants by perturbation theory, at 300 eV and Γ. They were interpolated to 4×4×4 wavevectors, with the long-ranged forces of the Born charges. A mode's diffusivity sums its couplings to the others by the heat flux, and we gave that sum's delta function a Gaussian's standard deviation of 0.39 to 0.43 meV, which is four spacings of the lower half of the modes. The modes have Bose–Einstein statistics, and the structure is frozen at every temperature. Anharmonicity, the long free paths of sound waves, any electrons' heat and a film's interfaces are left out.", "known_error": "It usually reads low, and it failed its check on changes. For about 35 chalcogenide glasses and films at room temperature, it gave a median of about 0.75 of the measured value, and 0.6 to 1.15 for eight in ten. Most bulk selenides read about 0.7, as did Ge₂Sb₂Te₅, the best-measured film, while one laboratory's films and two Te-rich glasses mostly read high. It followed the changes among bulk Ge–Ga–Se glasses, but among like tellurides it did worse than assuming none. Other temperatures are unchecked, and many such glasses soften or crystallise below 600 K.", "numerical_tests": "In tests on about ten chalcogenide cells, another k-point moved the value at 300 K by up to 4%, and the recommended 500 eV by about 1% at most. Leaving out the Born charges' forces lowered it by 2 to 6%. VASP's force constants, with our own sum, gave 7% more in one cell. Twice the atoms moved GeSe₂'s by −1 ± 3%.", "at_300_k_w_per_m_k": 0.156, "its_standard_error_over_the_cells": 0.004, "by_cell_at_300_k_w_per_m_k": {"1": 0.167, "2": 0.148, "3": 0.144, "4": 0.156, "5": 0.167, "6": 0.157}, "thermal_diffusivity_at_300_k_mm2_per_s": 0.115, "by_temperature_w_per_m_k": {"100 K": 0.14, "150 K": 0.149, "200 K": 0.153, "250 K": 0.155, "300 K": 0.156, "400 K": 0.158, "500 K": 0.158, "600 K": 0.158}}, "minimum_thermal_conductivity": {"method": "Cahill and Pohl's formula, for comparison, with the speeds of sound from Voigt's averages of VASP's r²SCAN+rVV10 elastic constants. For those a learned potential proposed how the ions follow a strain.", "known_error": "It reads high. For about 35 chalcogenides, the value at 300 K was a median 1.3 times the measured one, and 1.1 to 2.1 for eight in ten. Such cells' Young's moduli average about 14% under the measured ones, so the speeds are probably a little low.", "longitudinal_and_transverse_speeds_km_per_s": [2.46, 1.36], "at_300_k_w_per_m_k": 0.3, "at_high_temperature_w_per_m_k": 0.31}, "thermodynamics": {"method": "Our harmonic sums over the same r²SCAN+rVV10 modes of our DFT code, at constant volume.", "known_error": "They weren't checked against measurements. They leave out anharmonicity, expansion, the glass transition and the configurational entropy.", "heat_capacity_j_per_g_k": {"100 K": 0.215, "150 K": 0.257, "200 K": 0.278, "250 K": 0.29, "300 K": 0.297, "400 K": 0.304, "500 K": 0.307, "600 K": 0.309}, "vibrational_entropy_at_300_k_j_per_k_and_mole_of_atoms": 40.2, "zero_point_energy_mev_per_atom": 27.6}, "vibrations": {"method": "Our sums over the same harmonic r²SCAN+rVV10 modes and Allen–Feldman diffusivities of our DFT code, with the cells pooled. A participation ratio is 1 where all atoms share a mode's energy equally.", "known_error": "They weren't checked against measurements. In four cells of various glasses, VASP's wavenumbers agreed within about 5 cm⁻¹ (root mean square). So small a cell describes the lowest band poorly, and overstates a localised mode's participation ratio.", "columns": ["per cent of the modes", "their mean diffusivity in mm²/s", "per cent of the conductivity at 300 K", "their mean participation ratio at Γ", "per cent of the infrared intensity at Γ, by the Born charges of every cell"], "by_wavenumber_per_cm": {"0 to 50": [14.5, 0.321, 42.7, 0.43, 2.1], "50 to 100": [25.9, 0.152, 35.7, 0.43, 8.5], "100 to 150": [16.0, 0.075, 10.7, 0.29, 13.1], "150 to 200": [13.9, 0.045, 5.4, 0.17, 21.7], "200 to 250": [12.3, 0.027, 2.8, 0.12, 15.8], "250 to 300": [9.8, 0.026, 2.0, 0.09, 18.5], "300 to 350": [3.9, 0.014, 0.4, 0.04, 9.8], "350 to 400": [3.0, 0.008, 0.2, 0.03, 9.1], "400 to 450": [0.6, 0.002, 0.0, 0.03, 1.3]}}, "dielectric_response": {"method": "Perturbation theory in r²SCAN+rVV10 by our DFT code, on one shifted k-point, with the ions' part from the harmonic modes at Γ. One soft mode can dominate that part in a cell, so these are medians over every cell.", "known_error": "These weren't checked against measurements, and defect levels in a quenched cell's gap can inflate them. In 99 chalcogenide cells the electronic constant was a median 6% above that of a method in VASP, and the static one 9%. In cells 2 and 6, the program warned that the k-points may be too few for this response.", "electronic_dielectric_constant": 9.31, "static_dielectric_constant": 17.4, "mean_born_charges_e": {"Ge": 2.33, "S": -1.88, "Sb": 2.38, "Se": -1.71}}, "run_times": ["r²SCAN+rVV10 relaxation, perturbation theory with a field and Allen–Feldman sums in our DFT code, 6 runs (97 to 103 atoms): 795 to 1,195 s each on 16 vCPUs (AMD EPYC)."]}